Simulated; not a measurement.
{"formula": "Cs3Bi2NpSe6", "space_group": "C2/m", "property": "relaxed structure and formation energy", "method": {"name": "r²SCAN+rVV10", "program": "dft", "known_error": "On compounds of Pa to Cm in our tests, with or without rVV10, it missed over 50 measured formation enthalpies by 0.07 to 0.08 eV per atom and 147 volumes by 2.2% on average."}, "notes": ["A learned potential took the relaxation's first steps, and DFT finished it. No distortion of lower symmetry was looked for, except any that an order of spins or orbitals brings, so the crystal may be unstable against one.", "The values with spin–orbit coupling rest on a further run, with no atom moved and the spins started along c. All the others leave it out. With Pa to Cm we haven't tested the coupling's effect on the formation energy against measurement, and it can differ much between functionals and between programs.", "The hull is built from a list of measured and predicted phases of these elements, in the same method. Most of those were relaxed by a learned potential and then loosely by DFT, which in a few left the potential's cell as it was.", "In our tests the cohesive energies of Th to Cm missed by up to 1 eV per atom.", "Without spin–orbit coupling, which lowers free atoms of Tl, Pb, Bi and Po, the cohesive energy is too high.", "A label such as Cs1 counts that element's sites, in the structure's order.", "The formation energy is relative to bcc Cs, rhombohedral Bi, α-Np and trigonal Se.", "Our list of phases has no other structure of this formula, so none was compared.", "A partly filled 5f shell has several states in r²SCAN, and a calculation can end in one that is up to 0.1 eV per atom above the lowest, with another gap and another ranking of the magnetic orders.", "The moments on neptunium are the spins alone, without the orbital moment, which opposes the spin and is usually as large or larger. The real moments on neptunium, and their order, may be quite different, or they may vanish.", "Neptunium has no stable isotope, so this crystal is radioactive.", "Its band edges weren't searched for again with spin–orbit coupling, so its gap with that may be too wide. Its two gaps alone don't show whether spin–orbit coupling has inverted the bands.", "With spin–orbit coupling a gap in r²SCAN+rVV10 is usually too narrow, unless the bands are inverted, so it needn't be nearer the real one than the gap without.", "r²SCAN+rVV10 can choose the wrong magnetic order, or give one to a crystal that really has none."], "values": {"formation_energy_eV_per_atom": -1.218, "energy_above_hull_meV_per_atom": 0, "cohesive_energy_eV_per_atom": 3.6, "band_gap_eV": 1.15, "gap_is_direct": false, "least_direct_gap_eV": 1.19, "density_g_per_cm3": 6.27, "volume_Å3_per_atom": 33.71, "magnetic_order": "antiferromagnetic", "kind_of_order_is_decided_in_this_method": true, "net_moment_μB_per_formula_unit": 0.0, "formation_energy_with_spin_orbit_eV_per_atom": -1.15, "band_gap_with_spin_orbit_eV": 0.44, "dimensions_of_bonding": 3, "is_polar": false, "nearest_neighbours_Å": {"Bi–Se": 2.97, "Np–Se": 2.97, "Cs–Se": 3.57}, "neighbours": {"Cs1": "6 Se (4 at 3.57 and 2 at 3.58 Å)", "Cs2": "6 Se (4 at 3.57 and 2 at 3.58 Å)", "Bi": "6 Se at 2.97 Å [BiSe₆ octahedron, angles 87 to 93°]", "Np": "6 Se at 2.97 Å [NpSe₆ octahedron, angles 87 to 93°]", "Se1": "1 Np at 2.97 Å, 2 Bi at 2.97 Å and 3 Cs at 3.58 Å", "Se2": "1 Np at 2.97 Å, 2 Bi at 2.97 Å and 3 Cs at 3.57 Å"}, "lowest_mixture_of_other_formulas": [{"formula": "CsBiSe2", "space_group": "R-3m", "share_of_atoms": 0.667, "formation_energy_eV_per_atom": -0.924, "structure_is_by_analogy": true}, {"formula": "CsNpSe2", "space_group": "P6_3/mmc", "share_of_atoms": 0.333, "formation_energy_eV_per_atom": -1.803, "structure_is_from": "Alexandria"}], "energy_above_that_mixture_meV_per_atom": -1}, "structure": {"cell": {"a": 7.484, "b": 12.963, "c": 8.703, "beta": 106.65}, "sites": [["Cs", "2a", 0, 0, 0], ["Cs", "4g", 0, 0.3329, 0], ["Bi", "4h", 0, 0.1666, 0.5], ["Np", "2d", 0, 0.5, 0.5], ["Se", "4i", 0.2314, 0, 0.6932], ["Se", "8j", 0.2309, 0.3335, 0.6932]], "relaxed_in": "r²SCAN+rVV10", "before_relaxation": {"source": "a calculated one from the Alexandria database", "space_group": "C2/m", "cell": {"a": 7.604, "b": 13.166, "c": 8.743, "beta": 106.83}, "sites": [["Cs", "2a", 0, 0, 0], ["Cs", "4g", 0, 0.3319, 0], ["Bi", "4h", 0, 0.1664, 0.5], ["Np", "2d", 0, 0.5, 0.5], ["Se", "4i", 0.2347, 0, 0.6907], ["Se", "8j", 0.2276, 0.3356, 0.6901]]}}, "notes_on_the_results": {"notes": ["Through its 6 Se, Bi shares edges with 3 Bi and 3 Np. Through its 6 Se, Np shares edges with 6 Bi. That count leaves out Cs.", "Its gap is called direct or indirect in the zone of the magnetic cell, which is twice as large as the crystal's primitive cell and folds its bands. r²SCAN puts the filled 5f levels of neptunium too high and the empty ones too low, so the real gap may be much wider than r²SCAN's."]}, "run_times": {"relaxation_and_ground_state": ["The learned potential PET-OMat, first guess at the structure, which DFT may not use (12 atoms): 9 s on 4 vCPUs (AMD EPYC).", "r²SCAN+rVV10 single point, 4 runs (12 atoms, spin-polarised): from 2.0 min (24 k-points, light settings) to 4.2 min (3×3×3 k-mesh) on 4 vCPUs (Intel Xeon), summing to 13 min.", "r²SCAN+rVV10 single point, 13 runs (spin-polarised): from 30 s (24 atoms, 12 k-points, light settings) to 17 min (24 atoms, 54 k-points) on 16 vCPUs (Intel Xeon), summing to 61 min.", "r²SCAN+rVV10 relaxation, 3 runs (spin-polarised): from 2.4 min (12 atoms, 48 k-points, 5 steps) to 11 min (24 atoms, 12 k-points, 5 steps) on 16 vCPUs (Intel Xeon), summing to 16 min.", "r²SCAN+rVV10 relaxation, 2 runs (24 atoms, spin-polarised, 4 steps): 13 min (30 k-points) and 27 min (54 k-points) on 32 vCPUs (Intel Xeon).", "r²SCAN+rVV10 single point with band energies, 4 runs (24 atoms, spin-polarised): from 3.1 min (60 k-points, bands at 10 k-points) to 6.4 min (60 k-points, bands at 21 k-points) on 16 vCPUs, summing to 17 min.", "r²SCAN+rVV10+SOC single point with band energies (24 atoms, 9 k-points, bands at 12 k-points): 14 min on 16 vCPUs (Intel Xeon).", "Together these used 51 vCPU-hours."]}}